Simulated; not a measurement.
{"formula": "Cs3KAu2O", "space_group": "Immm", "property": "band gap", "method": {"name": "HSE06, without phonons or spin–orbit coupling, but for the values that name the coupling", "program": "dft", "known_error": "In our tests on 150 semiconductors to which it gave 1 to 4 eV, HSE06 missed the measured gap by 0.3 eV on average, and was up to about 1 eV too narrow in ionic ones."}, "notes": ["HSE06's band edges were sought on its k-mesh, at points where the ground state's bands lie at or near their edges, and where its own levels pointed to a narrower gap. So a place that symmetry doesn't fix is usually taken from those bands, and is only rough.", "The change that spin–orbit coupling makes to the gap is from HSE06 made self-consistent with it.", "In our tests on 16 gaps under 4 eV, HSE06 with the coupling was 0.2 eV narrower than measured on average, and it can be 1 eV narrower in an ionic crystal.", "Coordinates of k are in the reciprocal axes of the conventional cell."], "structure": {"cell": {"a": 5.285, "b": 5.765, "c": 18.114}, "sites": [["Cs", "2a", 0, 0, 0], ["Cs", "4j", 0.5, 0, 0.3454], ["K", "2c", 0.5, 0.5, 0], ["Au", "4j", 0.5, 0, 0.1388], ["O", "2d", 0.5, 0, 0.5]], "relaxed_in": "r²SCAN", "starting_structure": "a calculated one from the Alexandria database"}, "values": {"band_gap_eV": 1.25, "gap_type": "indirect", "valence_top_at": "Γ", "conduction_bottom_at": "near k = (0, 0.5, 0)", "least_direct_gap_eV": 1.44, "least_direct_gap_at": "zone-boundary point k = (0.5, 0, 0.5)", "band_gap_with_spin_orbit_eV": 1.2, "least_direct_gap_with_spin_orbit_eV": 1.38}, "ground_state": {"method": "r²SCAN", "program": "dft", "energy_above_hull_meV_per_atom": 43, "band_gap_eV": 0.49, "band_gap_with_spin_orbit_eV": 0.45, "magnetic_order": "none"}, "run_times": {"this_property": ["HSE06 single point with band energies, 2 runs (7 atoms): 6 s (15 k-points, bands at 2 k-points) and 22 s (64 k-points, bands at 4 k-points) on 16 vCPUs.", "HSE06+SOC single point with band energies (7 atoms, 15 k-points, bands at 2 k-points): 25 s on 16 vCPUs (AMD EPYC).", "Together these used 14 vCPU-minutes."]}}